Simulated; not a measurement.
{"formula": "Sr4Ce3NpN8", "space_group": "R-3m", "property": "relaxed structure and formation energy", "method": {"name": "r²SCAN", "program": "dft", "known_error": "On compounds of Pa to Cm in our tests, with or without rVV10, it missed over 50 measured formation enthalpies by 0.07 to 0.08 eV per atom and 147 volumes by 2.2% on average."}, "notes": ["A learned potential took the relaxation's first steps, and DFT finished it. No distortion of lower symmetry was looked for, except any that an order of spins or orbitals brings, so the crystal may be unstable against one.", "The values with spin–orbit coupling rest on a further run, with no atom moved and the spins started along c. All the others leave it out. With Pa to Cm we haven't tested the coupling's effect on the formation energy against measurement, and it can differ much between functionals and between programs.", "The hull is built from a list of measured and predicted phases of these elements, in the same method. Most of those were relaxed by a learned potential and then loosely by DFT, which in a few left the potential's cell as it was.", "In our tests the cohesive energies of Th to Cm missed by up to 1 eV per atom.", "A label such as Sr1 counts that element's sites, in the structure's order.", "The formation energy is relative to fcc Sr (ferromagnetic in r²SCAN, unlike the real metal; the moments lower that metal by about 8 meV per Sr atom), fcc Ce, α-Np and N₂ molecules.", "Our list of phases has no other structure of this formula, so none was compared.", "A partly filled 5f shell has several states in r²SCAN, and a calculation can end in one that is up to 0.1 eV per atom above the lowest, with another gap and another ranking of the magnetic orders.", "The moments on neptunium are the spins alone, without the orbital moment, which opposes the spin and is usually as large or larger. The real moments on neptunium, and their order, may be quite different, or they may vanish.", "Neptunium has no stable isotope, so this crystal is radioactive.", "Its two gaps alone don't show whether spin–orbit coupling has inverted the bands.", "With spin–orbit coupling a gap in r²SCAN is usually too narrow, unless the bands are inverted, so it needn't be nearer the real one than the gap without.", "r²SCAN can choose the wrong magnetic order, or give one to a crystal that really has none."], "values": {"formation_energy_eV_per_atom": -1.388, "energy_above_hull_meV_per_atom": 8, "cohesive_energy_eV_per_atom": 5.25, "band_gap_eV": 0.47, "density_g_per_cm3": 6.82, "volume_Å3_per_atom": 17.03, "magnetic_order": "ferromagnetic", "kind_of_order_is_decided_in_this_method": true, "net_moment_μB_per_formula_unit": 3.0, "formation_energy_with_spin_orbit_eV_per_atom": -1.395, "band_gap_with_spin_orbit_eV": 0.32, "dimensions_of_bonding": 3, "is_polar": false, "nearest_neighbours_Å": {"Np–N": 2.4, "Ce–N": 2.43, "Sr–N": 2.72}, "neighbours": {"Sr1": "6 N at 2.76 Å [SrN₆ octahedron, angles 84 to 96°]", "Sr2": "6 N (4 at 2.72 and 2 at 2.73 Å) [SrN₆ octahedron, angles 82 to 98°]", "Ce": "6 N (2 at 2.43 and 4 at 2.45 Å), 4 Ce at 3.62 Å and 2 Np at 3.62 Å [CeN₆ octahedron, angles 82 to 98°]", "Np": "6 N at 2.40 Å and 6 Ce at 3.62 Å [NpN₆ octahedron, angles 84 to 96°]", "N1": "3 Ce at 2.43 Å and 3 Sr at 2.73 Å", "N2": "1 Np at 2.40 Å, 2 Ce at 2.45 Å and 3 Sr (2 at 2.72 and 1 at 2.76 Å)"}, "shortest_distances_of_other_pairs_Å": {"Sr–Sr": 3.62, "Sr–Ce": 3.65, "Sr–Np": 3.65}, "lowest_mixture_of_other_formulas": [{"formula": "SrCeN2", "space_group": "R-3m", "share_of_atoms": 0.75, "formation_energy_eV_per_atom": -1.399, "structure_is_from": "the Materials Project"}, {"formula": "SrNpN2", "space_group": "R-3m", "share_of_atoms": 0.25, "formation_energy_eV_per_atom": -1.385, "structure_is_from": "OQMD"}], "energy_above_that_mixture_meV_per_atom": 8}, "structure": {"cell": {"a": 7.249, "c": 17.963}, "sites": [["Sr", "3a", 0, 0, 0], ["Sr", "9e", 0.5, 0, 0], ["Ce", "9d", 0.5, 0, 0.5], ["Np", "3b", 0, 0, 0.5], ["N", "6c", 0, 0, 0.2353], ["N", "18h", 0.1638, 0.8362, 0.5688]], "relaxed_in": "r²SCAN", "before_relaxation": {"source": "a calculated one from the Alexandria database", "space_group": "R-3m", "cell": {"a": 7.259, "c": 17.955}, "sites": [["Sr", "3a", 0, 0, 0], ["Sr", "9e", 0.5, 0, 0], ["Ce", "9d", 0.5, 0, 0.5], ["Np", "3b", 0, 0, 0.5], ["N", "6c", 0, 0, 0.2343], ["N", "18h", 0.1573, 0.8427, 0.5671]]}}, "notes_on_the_results": {"notes": ["Through its 6 N, Sr1 shares edges with 6 Sr and 6 Ce, and corners with 6 Np. Through its 6 N, Sr2 shares edges with 6 Sr, 4 Ce and 2 Np, and corners with 6 Ce. Through its 6 N, Ce shares edges with 6 Sr, 4 Ce and 2 Np, and corners with 6 Sr. Through its 6 N, Np shares edges with 6 Sr and 6 Ce, and corners with 6 Sr.", "Whether the band gap is direct is left open, since the calculated cell is nearly 4 copies of a smaller one, whose bands it folds together. r²SCAN puts the filled 5f levels of neptunium too high and the empty ones too low, so the real gap may be much wider than r²SCAN's."]}, "run_times": {"relaxation_and_ground_state": ["The learned potential PET-OMat, first guess at the structure, which DFT may not use (16 atoms): 6 s on 4 vCPUs (AMD EPYC).", "r²SCAN single point, 6 runs: from 28 s (16 atoms, 50 k-points, light settings) to 1.9 min (16 atoms, 5×5×5 k-mesh, spin-polarised) on 4 vCPUs (Intel Xeon), summing to 7.2 min.", "r²SCAN single point, 9 runs (spin-polarised): from 53 s (16 atoms, 196 k-points) to 4.5 min (32 atoms, 108 k-points) on 16 vCPUs (Intel Xeon), summing to 17 min.", "r²SCAN single point (32 atoms, 500 k-points, spin-polarised): 5.7 min on 32 vCPUs (Intel Xeon).", "r²SCAN relaxation, 6 runs (spin-polarised): from 88 s (16 atoms, 5×5×5 k-mesh, 5 steps) to 6.1 min (32 atoms, 32 k-points, 6 steps) on 16 vCPUs (Intel Xeon), summing to 19 min.", "r²SCAN relaxation (32 atoms, 500 k-points, spin-polarised, 6 steps): 29 min on 32 vCPUs (Intel Xeon).", "r²SCAN single point with band energies, 2 runs (16 atoms, 196 k-points, spin-polarised): 35 s (bands at 3 k-points) and 57 s (bands at 60 k-points) on 16 vCPUs (Intel Xeon).", "r²SCAN single point with band energies (16 atoms, 50 k-points, bands at 12 k-points, spin-polarised): 49 s on 4 vCPUs (Intel Xeon).", "r²SCAN+SOC single point with band energies, 2 runs (16 atoms, 50 k-points): 1.8 min (bands at 12 k-points) and 7.1 min (with a search for the band edges over many further k-points) on 16 vCPUs (Intel Xeon).", "Together these used 31 vCPU-hours."]}}